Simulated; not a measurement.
{"formula": "Au2InGa", "space_group": "P2_1/m", "property": "surface energy and work function", "of": {"face": "(1 0 0)", "termination": "Ga, with In at 0.33 Å beneath it as cut"}, "method": {"name": "r²SCAN on a slab", "program": "dft", "known_error": "In our r²SCAN tests, work functions were 0.2 eV too low on average and up to 0.7 (37 faces of 16 crystals), and five elements' mean surface energies within 21% of measurement; compounds' are untested."}, "notes": ["The surface stress is rough: in our test on one face of a metal, it went from 0.8 to 1.9 N/m with the mesh and the thickness.", "The slab is bare and stoichiometric. A learned potential (PET-OMat) chose its cut and starting positions, from which r²SCAN relaxed it. A reconstruction may have been missed, and no other thickness was tried.", "The values leave out spin–orbit coupling."], "values": {"surface_energy_J_per_m2": 0.72, "work_function_eV": 4.27, "tensile_surface_stress_averaged_over_directions_N_per_m": 1.3, "outer_atoms_move_out_from_slab_middle_A": {"Ga": -0.45}}, "structure": {"cell": {"a": 5.767, "b": 3.894, "c": 7.407, "beta": 109.3}, "sites": [["Au", "2e", 0.186, 0.25, 0.0093], ["Au", "2e", 0.197, 0.25, 0.5809], ["In", "2e", 0.7199, 0.25, 0.6775], ["Ga", "2e", 0.6594, 0.25, 0.1669]], "relaxed_in": "r²SCAN", "starting_structure": "a calculated one from the Alexandria database", "slab": {"atoms": 24, "thickness_A": 16.3, "surface_cell": {"a": 3.89, "b": 7.41, "gamma": 90.0}}}, "ground_state": {"method": "r²SCAN", "program": "dft", "energy_above_hull_meV_per_atom": 18, "magnetic_order": "none"}, "notes_on_the_results": {"notes": ["The cut breaks 13.9 In–Ga (3.40 Å), 6.9 Au–Ga (2.59 Å), 6.9 Au–In (2.86 Å), 6.9 Ga–Ga (3.21 Å) and 6.9 In–In (3.57 Å) bonds per nm², for the two new faces together.", "Another cut of this face gives 0.62 J/m²."]}, "run_times": {"this_property": ["The learned potential PET-OMat, first guess at the structure, which DFT may not use (8 atoms): 8 s on 4 vCPUs (Intel Xeon).", "The learned potential PET-OMat, screening and relaxations of candidate slabs, 4 runs (at most 112 atoms): from 37 s (1 face) to 5.0 min (15 faces) on 16 vCPUs, summing to 7.6 min.", "r²SCAN relaxation in a fixed cell, 6 runs (cell with vacuum): from 18 s (16 atoms, 70 k-points, 4 steps) to 2.1 min (32 atoms, 36 k-points, 6 steps) on 16 vCPUs, summing to 4.6 min.", "r²SCAN single point, 10 runs: from 11 s (8 atoms, 1,274 k-points) to 77 s (24 atoms, 112 k-points, cell with vacuum) on 16 vCPUs, summing to 5.5 min.", "Together these used 4.7 vCPU-hours.", "These runs were for 6 cuts of its faces together."]}}